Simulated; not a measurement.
{"material": "SnSSe (Se–Sn–S from the bottom) on ZrSe₂, parallel", "series": ["One layer on ZrSe₂, parallel, on a common lattice: the upper layer changes", "SnSSe (Se–Sn–S from the bottom) on one layer, parallel, on a common lattice: the lower layer changes"], "method": "Plane-wave PAW DFT in VASP, with static nuclei and a dipole correction, for a free-standing stack. It's relaxed in r²SCAN+rVV10 at 380 eV and 12×12 k-points, and again in each of rev-vdW-DF2, optB86b-vdW and LDA, on that method's own lattice. The layers are strained to one lattice, at which their tensions cancel, so there is no moiré. HSE06-D3(BJ) gives single points on the r²SCAN+rVV10 structures, at 350 eV and 9×9 k-points. Levels are generalised Kohn–Sham ones, on the mesh and the lines of symmetry, or for HSE06 on its mesh and at the main method's edges and valleys. Spin–orbit coupling is left out unless it's named, and starts with spin were tried in r²SCAN+rVV10. Each layer's type of structure is assumed, and it may never have been made in that form. The whole upper layer is shifted along the cell's long diagonal, and at each shift only its mean place in the plane is held. Each stacking keeps its symmetry, which in the hollows is threefold. Barriers and stresses are read from a Fourier series through those energies and slopes. Real bilayers switch by moving their walls, so the barrier gives no coercive field. Where a gap is closed, or so small that the smearing lets charge cross it, those k-points are too few. So unless a doubt says otherwise, the levels there, and any step and moved electrons, are from single points with 30×30 k-points and a smearing of 0.01 eV. Two hollows whose steps are subtracted share those settings. A stacking's energy is also from those points if both it and the first hollow have one. The structures, modes, binding energies, sliding curves and barriers keep the usual settings. The FFT grids are set by hand, so that compared runs share them, and VASP warns wherever one is under its accurate size.", "definitions": "In the eclipsed stacking the facing anions lie over each other, and the hollow ones are a third and two thirds of the cell's long diagonal from it. A stacking's letters are its planes' sites from the bottom, with capitals for the anions and a space between layers. Two layers are parallel if the sites run the same way from the first plane of each to its second. The binding energy is against the layers alone on the same lattice, per area of one interface, and a spacing is between the facing planes of atoms. The potential's step is the electrostatic potential in the vacuum above less that below, and so is positive where the dipole points up. An electron's vacuum level is that much higher below than above. The polarisation is the dipole per area, which is ε₀ times the step. The moved electrons are those that cross the middle of a gap as the layers are put together.", "known_errors": ["Against measurements, r²SCAN+rVV10's mean absolute error, as a share of their mean, is 16% for the steps of BN's and four dichalcogenides' parallel stacks of 2 to 6 layers (chiefly Wang et al., arXiv:2108.07659, and Cao et al., arXiv:2407.20303; 14 values, mostly too low; 18% in changes between like cases, with 13 of 16 the right way; mark met); 2.8% for a BN bilayer's steps up to 1.7 GPa (arXiv:2609.30491; 5 values, mostly too high; 13% in changes between like cases, with 10 of 10 the right way; mark met); 6% for the splittings at K between the layers of WSe₂ (2 values; 36% in changes between like cases, with 1 of 1 the right way; mark met); 7% for bilayers' shear modes (10 values, mostly too low; 29% in changes between like cases, with 4 of 4 the right way; mark met); 6% for their breathing modes (7 values, mostly too low; 48% in changes between like cases, with 5 of 5 the right way; mark met); 51% for a shear wall's width in WS₂ (Weston et al., arXiv:1911.12664, who don't define it; 1 value, too high; mark missed); 0.3% for hexagonal layers' lattice constants, against their bulk crystals' (11 values, mostly too high; 2.2% in changes between like cases, with 53 of 53 the right way; mark met); 1.6% for the distances between layers' middles, against their bulk crystals' (13 values, mostly too high; 3.4% in changes between like cases, with 67 of 67 the right way; mark met). The marks are our own, and were set beforehand.", "Barriers and binding energies weren't checked against measurements. In an early sample of these bilayers, the bridge's energy differs from the RPA's by 6% (40 cases, and 30% at worst) in r²SCAN+rVV10, and by 77% (40 cases, mostly above, and 124% at worst) in HSE06-D3(BJ). Neither the RPA nor HSE06-D3(BJ) has its own spacings, on which that energy depends steeply.", "The LDA has no long-range dispersion. Its binding energies in an early sample of bilayers differ from r²SCAN+rVV10's by 34% (144 cases, mostly below, and 50% at worst).", "In an early sample, Quantum ESPRESSO differs from VASP by 7% (47 cases, mostly below, and at worst −9.9 against +1.9 mV) in the step, and 11% (56 cases, mostly below, and 18% at worst) in the bridge's energy. Each such percentage is the sum of the differences' sizes over the sum of the values'. A later case can differ by more than the sample's worst.", "A Janus layer's own step differs between the codes through Quantum ESPRESSO's potentials, which were made for PBE. In one MoSSe layer its step is 11% under VASP's with PseudoDojo's and 5% over with SG15's, while harder potentials move VASP's by under 2%.", "Band edges and gaps weren't checked against measurements. These methods' gaps, HSE06's included, are usually under a free layer's quasiparticle gap."], "doubts": ["Some of these results are doubtful; see the notes after them."], "layers_from_the_bottom": [{"layer": "ZrSe₂", "structure": "octahedral (T)", "r²SCAN+rVV10": {"own_lattice_constant_A": 3.791, "strain_percent": -0.76, "size_of_its_own_step_V": 0.0}}, {"layer": "SnSSe (Se–Sn–S from the bottom)", "structure": "octahedral (T)", "r²SCAN+rVV10": {"own_lattice_constant_A": 3.736, "strain_percent": 0.7, "size_of_its_own_step_V": 0.301}}], "symmetry": "The two hollow stackings aren't related by symmetry, so they can differ in energy, and their dipoles needn't be opposite.", "lattice_constant_A": {"r²SCAN+rVV10": 3.763, "rev-vdW-DF2": 3.763, "optB86b-vdW": 3.757, "LDA": 3.702}, "binding_energy_in_the_lower_hollow_meV_per_A2": {"r²SCAN+rVV10": 17.13, "LDA": 14.06}, "stackings": {"first hollow": {"sites": "AbC AbC", "spacing_A": {"r²SCAN+rVV10": 3.111, "rev-vdW-DF2": 2.986, "optB86b-vdW": 2.992, "LDA": 2.82}, "potential's_step_mV": {"r²SCAN+rVV10": -284.8, "rev-vdW-DF2": -338.4, "optB86b-vdW": -333.1, "LDA": -292.9, "HSE06-D3(BJ)": -310.8}, "upward_force_left_on_the_upper_layer_eV_per_A_per_cell": {"HSE06-D3(BJ)": -0.124}, "electrons_moved_up_1e12_per_cm2": {"r²SCAN+rVV10": [0.22]}, "shear_mode_of_rigid_layers_per_cm": {"r²SCAN+rVV10": 16.3, "optB86b-vdW": 17.1, "LDA": 18.8}, "breathing_mode_of_rigid_layers_per_cm": {"r²SCAN+rVV10": 30.4, "rev-vdW-DF2": 32.0, "optB86b-vdW": 31.8, "LDA": 35.8}, "gap_eV": {"r²SCAN+rVV10": 0.659, "LDA": 0.127, "HSE06": 1.016}, "valence_and_conduction_edges_against_the_vacuum_above_eV": {"r²SCAN+rVV10": [-6.222, -5.563], "LDA": [-5.964, -5.837], "HSE06": [-6.434, -5.419]}, "their_places": {"r²SCAN+rVV10": ["Γ, with 99% and 1% on the layers from the bottom", "M, with 70% and 30% on the layers from the bottom"], "rev-vdW-DF2 with spin–orbit coupling": ["Γ, with 98% and 2% on the layers from the bottom", "M, with 68% and 32% on the layers from the bottom"], "HSE06": ["Γ, with 99% and 1% on the layers from the bottom", "M, with 75% and 25% on the layers from the bottom"]}}, "second hollow": {"sites": "AbC BcA", "energy_over_the_first_hollow_meV_per_cell": {"r²SCAN+rVV10": 14.35, "LDA": 28.79, "HSE06-D3(BJ)": 26.01}, "spacing_A": {"r²SCAN+rVV10": 3.203, "rev-vdW-DF2": 3.093, "optB86b-vdW": 3.1, "LDA": 2.947}, "potential's_step_mV": {"r²SCAN+rVV10": -356.3, "rev-vdW-DF2": -420.6, "optB86b-vdW": -415.4, "LDA": -401.5, "HSE06-D3(BJ)": -371.7}, "upward_force_left_on_the_upper_layer_eV_per_A_per_cell": {"HSE06-D3(BJ)": -0.113}, "electrons_moved_up_1e12_per_cm2": {"r²SCAN+rVV10": [1.83]}, "shear_mode_of_rigid_layers_per_cm": {"r²SCAN+rVV10": 12.6, "optB86b-vdW": 12.4, "LDA": 12.3}, "breathing_mode_of_rigid_layers_per_cm": {"r²SCAN+rVV10": 29.8, "rev-vdW-DF2": 30.7, "optB86b-vdW": 30.5, "LDA": 33.0}, "gap_eV": {"r²SCAN+rVV10": 0.648, "LDA": 0.113, "HSE06": 1.004}, "valence_and_conduction_edges_against_the_vacuum_above_eV": {"r²SCAN+rVV10": [-6.273, -5.625], "LDA": [-6.032, -5.919], "HSE06": [-6.477, -5.472]}, "their_places": {"r²SCAN+rVV10": ["Γ, with 99% and 1% on the layers from the bottom", "M, with 73% and 27% on the layers from the bottom"], "rev-vdW-DF2 with spin–orbit coupling": ["Γ, with 98% and 2% on the layers from the bottom", "M, with 69% and 31% on the layers from the bottom"], "HSE06": ["Γ, with 99% and 1% on the layers from the bottom", "M, with 76% and 24% on the layers from the bottom"]}}, "bridge": {"sites": "midway between the hollows", "energy_over_the_first_hollow_meV_per_cell": {"r²SCAN+rVV10": 21.5, "LDA": 29.99, "HSE06-D3(BJ)": 36.37}, "spacing_A": {"r²SCAN+rVV10": 3.254, "LDA": 2.977}, "potential's_step_mV": {"r²SCAN+rVV10": -287.3, "LDA": -281.7, "HSE06-D3(BJ)": -313.1}, "upward_force_left_on_the_upper_layer_eV_per_A_per_cell": {"HSE06-D3(BJ)": -0.113}}, "eclipsed": {"sites": "AbC CaB", "energy_over_the_first_hollow_meV_per_cell": {"r²SCAN+rVV10": 80.67, "LDA": 89.52, "HSE06-D3(BJ)": 133.98}, "spacing_A": {"r²SCAN+rVV10": 3.754, "rev-vdW-DF2": 3.635, "optB86b-vdW": 3.636, "LDA": 3.526}, "potential's_step_mV": {"r²SCAN+rVV10": -190.6, "rev-vdW-DF2": -199.4, "optB86b-vdW": -199.7, "LDA": -109.9, "HSE06-D3(BJ)": -231.6}, "upward_force_left_on_the_upper_layer_eV_per_A_per_cell": {"HSE06-D3(BJ)": -0.094}}}, "sliding_between_the_hollows": {"change_in_the_step_from_the_first_to_the_second_mV": {"r²SCAN+rVV10": -71.5, "rev-vdW-DF2": -82.2, "optB86b-vdW": -82.3, "LDA": -108.6, "HSE06-D3(BJ)": -60.9}, "half_the_change_in_polarisation_pC_per_m": {"r²SCAN+rVV10": 0.316, "rev-vdW-DF2": 0.364, "optB86b-vdW": 0.364, "LDA": 0.481, "HSE06-D3(BJ)": 0.27}, "methods_agree_on_that_change's_sign": "yes", "methods_agree_on_the_lower_hollow": "yes", "barrier_from_the_lower_hollow_meV_per_cell": {"r²SCAN+rVV10": 22.34, "LDA": 33.45}, "barrier_from_the_lower_hollow_meV_per_A2": {"r²SCAN+rVV10": 1.822, "LDA": 2.818}, "barrier_from_the_higher_hollow_meV_per_cell": {"r²SCAN+rVV10": 7.99, "LDA": 4.66}, "largest_shear_stress_out_of_the_lower_hollow_MPa": {"r²SCAN+rVV10": 368.0, "LDA": 518.0}}, "r²SCAN+rVV10_along_the_long_diagonal": {"shift_from_the_eclipsed_stacking_A": [0.0, 1.086, 2.172, 2.715, 3.258, 3.802, 4.345, 5.431], "energy_meV_per_cell": [80.67, 51.06, 0.0, 10.58, 21.5, 19.98, 14.35, 53.52], "spacing_A": [3.754, 3.485, 3.111, 3.18, 3.254, 3.242, 3.203, 3.505], "potential's_step_mV": [-190.6, -220.7, -284.8, -276.7, -287.3, -326.4, -356.3, -237.5]}, "r²SCAN+rVV10_structure_in_the_first_hollow": {"cell_A": [[3.2585, -1.8813, 0.0], [3.2585, 1.8813, 0.0], [0.0, 0.0, 24.0]], "fractional_positions": {"Se": "0.0000 0.0000 0.3061; 0.6667 0.6667 0.4380; 0.0000 0.0000 0.5676", "Zr": "0.3333 0.3333 0.3720", "Sn": "0.3333 0.3333 0.6339", "S": "0.6667 0.6667 0.6939"}}, "notes_on_the_results": {"doubts": ["In rev-vdW-DF2 with spin–orbit coupling and LDA the gap in the first hollow is under 0.15 eV, or closed (bands that overlap can show as a negative gap, or as a small positive one). So small a gap is rough, since the k-mesh and the smearing can move it by a few hundredths of an eV or more.", "In rev-vdW-DF2 with spin–orbit coupling and LDA the gap in the second hollow is under 0.15 eV, or closed (bands that overlap can show as a negative gap, or as a small positive one). So small a gap is rough, since the k-mesh and the smearing can move it by a few hundredths of an eV or more."]}, "run_times": ["r²SCAN+rVV10 relaxation in VASP, 15 runs (3 to 6 atoms): 43 to 576 s each on 8 vCPUs (AMD EPYC, Intel Xeon).", "r²SCAN+rVV10 relaxation in VASP, 6 runs (6 atoms): 402 to 627 s each on 16 vCPUs (AMD EPYC, Intel Xeon).", "r²SCAN+rVV10 single point and bands in VASP, 2 runs (6 atoms): 127 to 334 s each on 16 vCPUs (AMD EPYC).", "r²SCAN+rVV10 single points in VASP, 2 runs (6 atoms): 459 to 516 s each on 8 vCPUs (AMD EPYC, Intel Xeon).", "rev-vdW-DF2 relaxation in VASP, 18 runs (3 to 6 atoms): 24 to 600 s each on 8 vCPUs (AMD EPYC, Intel Xeon).", "rev-vdW-DF2 single point and bands in VASP, 2 runs (6 atoms): 113 to 166 s each on 8 vCPUs (AMD EPYC).", "rev-vdW-DF2 single point and bands with spin–orbit coupling in VASP, 2 runs (6 atoms): 400 to 501 s each on 16 vCPUs (Intel Xeon).", "rev-vdW-DF2 single points in VASP, 2 runs (6 atoms): 260 to 364 s each on 8 vCPUs (AMD EPYC).", "optB86b-vdW relaxation in VASP, 18 runs (3 to 6 atoms): 28 to 658 s each on 8 vCPUs (AMD EPYC, Intel Xeon).", "optB86b-vdW single point and bands in VASP, 2 runs (6 atoms): 122 to 160 s each on 8 vCPUs (AMD EPYC, Intel Xeon).", "optB86b-vdW single points in VASP, 2 runs (6 atoms): 234 to 285 s each on 8 vCPUs (Intel Xeon).", "LDA relaxation in VASP, 18 runs (3 to 6 atoms): 21 to 523 s each on 8 vCPUs (AMD EPYC, Intel Xeon).", "LDA single point and bands in VASP, 2 runs (6 atoms): 73 to 174 s each on 8 vCPUs (AMD EPYC).", "LDA single points in VASP, 2 runs (6 atoms): 297 to 304 s each on 8 vCPUs (AMD EPYC).", "LDA single points in VASP (6 atoms): 79 s on 32 vCPUs (AMD EPYC).", "HSE06-D3(BJ) single point in VASP, 4 runs (6 atoms): 853 to 1,230 s each on 32 vCPUs (AMD EPYC, Intel Xeon).", "r²SCAN+rVV10 single points with spin in VASP, 2 runs (6 atoms): 248 to 421 s each on 8 vCPUs (AMD EPYC).", "r²SCAN+rVV10 single points of the layers, together and alone, in VASP, 2 runs (6 atoms): 182 to 198 s each on 8 vCPUs (AMD EPYC, Intel Xeon)."]}